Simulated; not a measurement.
{"formula": "RbCeMnTe3", "space_group": "Cmcm", "property": "relaxed structure and formation energy", "method": {"name": "r²SCAN+rVV10", "program": "dft"}, "notes": ["A learned potential took the relaxation's first steps, and DFT finished it. No distortion of lower symmetry was looked for, except any that an order of spins or orbitals brings, so the crystal may be unstable against one.", "The values with spin–orbit coupling rest on a further run, with no atom moved and the spins started along c. All the others leave it out.", "The hull is built from a list of measured and predicted phases of these elements, in the same method. Most of those were relaxed by a learned potential and then loosely by DFT, which in a few left the potential's cell as it was.", "In our tests the cohesive energies of 22 transition metals missed by 0.4 eV per atom on average, and a compound carries its elements' errors in proportion.", "A label such as Te1 counts that element's sites, in the structure's order.", "The formation energy is relative to bcc Rb, fcc Ce, antiferromagnetic δ-Mn (lower in r²SCAN+rVV10 than its usual form) and trigonal Te.", "Our list of phases has no other structure of this formula, so none was compared.", "r²SCAN leaves the 4f electron of trivalent Ce at the Fermi level, which can make an insulator a metal. A partly filled 4f shell has several states in r²SCAN, and a calculation can end in one that is up to 0.1 eV per atom above the lowest.", "Its gap is called direct or indirect in the zone of the magnetic cell, which is twice as large as the crystal's primitive cell and folds its bands.", "r²SCAN+rVV10 can choose the wrong magnetic order, or give one to a crystal that really has none.", "The moment on Ce is the spin alone, without the orbital moment, which opposes the spin and is usually larger."], "caution": "Some of these results are doubtful; see the notes after them.", "values": {"formation_energy_eV_per_atom": -1.305, "energy_above_hull_meV_per_atom": 5, "cohesive_energy_eV_per_atom": 4.0, "band_gap_eV": 0.98, "gap_is_direct": true, "least_direct_gap_eV": 0.98, "density_g_per_cm3": 5.06, "volume_Å3_per_atom": 36.31, "magnetic_order": "antiferromagnetic", "kind_of_order_is_decided_in_this_method": true, "net_moment_μB_per_formula_unit": 0.0, "formation_energy_with_spin_orbit_eV_per_atom": -1.297, "band_gap_with_spin_orbit_eV": 0.93, "dimensions_of_bonding": 3, "is_polar": false, "nearest_neighbours_Å": {"Mn–Te": 2.7, "Ce–Te": 3.19, "Rb–Te": 3.66}, "neighbours": {"Rb": "8 Te (2 at 3.66, 4 at 3.74 and 2 at 4.20 Å) and 2 Mn at 4.11 Å [1 more Te at 5.02 Å]", "Ce": "6 Te at 3.19 Å [CeTe₆ octahedron]", "Mn": "4 Te (2 at 2.70 and 2 at 2.79 Å) [MnTe₄ tetrahedron]", "Te1": "2 Mn at 2.79 Å (110° apart), 2 Ce at 3.19 Å and 2 Rb at 3.66 Å", "Te2": "1 Mn at 2.70 Å, 2 Ce at 3.19 Å and 3 Rb (2 at 3.74 and 1 at 4.20 Å)"}, "shortest_distances_of_other_pairs_Å": {"Ce–Mn": 3.84}, "lowest_mixture_of_other_formulas": [{"formula": "Rb2Mn3Te4", "space_group": "Ibam", "share_of_atoms": 0.5, "formation_energy_eV_per_atom": -0.913, "structure_is_from": "the Materials Project"}, {"formula": "Ce2Te3", "space_group": "Pnma", "share_of_atoms": 0.278, "formation_energy_eV_per_atom": -1.74, "structure_is_from": "the Materials Project"}, {"formula": "RbCeTe2", "space_group": "R-3m", "share_of_atoms": 0.222, "formation_energy_eV_per_atom": -1.664, "structure_is_from": "the Materials Project"}], "energy_above_that_mixture_meV_per_atom": 5}, "structure": {"cell": {"a": 4.562, "b": 15.774, "c": 12.108}, "sites": [["Rb", "4c", 0, 0.2546, 0.25], ["Ce", "4a", 0, 0, 0], ["Mn", "4c", 0, 0.5381, 0.25], ["Te", "4c", 0, 0.9362, 0.25], ["Te", "8f", 0, 0.3672, 0.5642]], "relaxed_in": "r²SCAN+rVV10", "before_relaxation": {"source": "a calculated one from the Open Quantum Materials Database", "space_group": "Cmcm", "cell": {"a": 4.595, "b": 16.354, "c": 12.218}, "sites": [["Rb", "4c", 0, 0.2531, 0.25], ["Ce", "4a", 0, 0, 0], ["Mn", "4c", 0, 0.5344, 0.25], ["Te", "4c", 0, 0.9347, 0.25], ["Te", "8f", 0, 0.3714, 0.5688]]}}, "notes_on_the_results": {"notes": ["Through its 6 Te, Ce shares edges with 2 Ce and 4 Mn, and corners with 2 Ce (Ce–Te–Ce 143°). Through its 4 Te, Mn shares edges with 4 Ce, and corners with 2 Mn (Mn–Te–Mn 110°). That count leaves out Rb.", "Beside the open 4f shell of trivalent Ce, the gap in r²SCAN+rVV10 usually opens at the 4f levels, and one of this size was typically a third of HSE06's in our tests."], "on_the_method": {"known_error": "On compounds with a large volume per atom in our tests, it missed measured formation enthalpies by 0.06 eV per atom and volumes by 1.7% on average. Its competing phases and elements may have used any of our builds. Put on one zero, their energies agreed within 0.13 meV per atom in nine of ten, but about one magnetic run in fifty ended in another state."}}, "run_times": {"relaxation_and_ground_state": ["The learned potential PET-OMat, first guess at the structure, which DFT may not use (12 atoms): 7 s on 4 vCPUs (AMD EPYC).", "r²SCAN+rVV10 single point (12 atoms, 24 k-points, spin-polarised): 3.0 min on 4 vCPUs (Intel Xeon).", "r²SCAN+rVV10 single point, 13 runs (spin-polarised): from 25 s (12 atoms, 81 k-points, light settings) to 2.1 min (24 atoms, 40 k-points, light settings) on 16 vCPUs, summing to 14 min.", "r²SCAN+rVV10 relaxation, 3 runs (spin-polarised): from 3.5 min (12 atoms, 96 k-points, 2 steps) to 23 min (24 atoms, 48 k-points, 4 steps) on 16 vCPUs (Intel Xeon), summing to 37 min.", "r²SCAN+rVV10 single point with band energies, 3 runs (24 atoms, spin-polarised): from 5.1 min (12 k-points, bands at 13 k-points) to 16 min (48 k-points, bands at 88 k-points) on 16 vCPUs (Intel Xeon), summing to 34 min.", "r²SCAN+rVV10+SOC single point with band energies (24 atoms, 12 k-points, bands at 13 k-points): 2.8 min on 16 vCPUs (Intel Xeon).", "Together these used 24 vCPU-hours."]}}